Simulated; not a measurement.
{"formula": "In2AlN3", "space_group": "Cmc2_1", "property": "effective masses", "method": {"name": "r²SCAN without spin–orbit coupling or phonons, as the bare bands' conductivity masses, averaged over each edge's carriers at 300 K", "program": "The DFT code and BoltzTraP2 26.3.1", "known_error": "In our tests against HSE06 with spin–orbit coupling, r²SCAN's mean masses were 8% off for the electrons of 12 semiconductors and 13% off for the holes of nine, which were mostly too light."}, "notes": ["A carrier's mass is the harmonic mean over directions.", "The distance to the next band is the least at one k-point, among the states within 0.1 eV of the edge.", "The remaining notes are on the crystal's structure and ground state.", "The gap in r²SCAN is typically 20 to 30% too narrow, by our tests."], "values": {"electron_mass_mₑ": 0.16, "electron_masses_by_direction_mₑ": {"along a": 0.16, "along b": 0.17, "along c": 0.17}, "electron_density_of_states_mass_mₑ": 0.16, "effective_density_of_conduction_states_at_300_K_per_cm3": 1.6e+18, "conduction_bottom_at": "Γ", "distance_to_the_next_conduction_band_eV": 2.63, "hole_mass_mₑ": 1.8, "hole_masses_by_direction_mₑ": {"along a": 1.6, "along b": 1.7, "along c": 2.3}, "hole_density_of_states_mass_mₑ": 2.5, "effective_density_of_valence_states_at_300_K_per_cm3": 9.7e+19, "valence_top_at": "Γ", "distance_to_the_next_valence_band_eV": 0.0}, "structure": {"cell": {"a": 10.206, "b": 5.874, "c": 5.442}, "sites": [["In", "8b", 0.1619, 0.1736, 0], ["Al", "4a", 0, 0.341, 0.4976], ["N", "4a", 0, 0.3681, 0.1488], ["N", "8b", 0.1512, 0.1817, 0.601]], "relaxed_in": "r²SCAN", "starting_structure": "a calculated one from the Alexandria database"}, "ground_state": {"method": "r²SCAN", "program": "dft", "energy_above_hull_meV_per_atom": 12, "magnetic_order": "none"}, "run_times": {"this_property": ["r²SCAN single point with band energies, 3 runs (12 atoms, 72 k-points): from 4 s (bands at 1 k-point) to 35 s (bands at 88 k-points) on 4 vCPUs, summing to 68 s.", "r²SCAN single point with band energies, 4 runs (12 atoms, 72 k-points): from 8 s (bands at 189 k-points) to 19 s (bands at 320 k-points) on 16 vCPUs (AMD EPYC), summing to 53 s.", "BoltzTraP2, band interpolation and Boltzmann transport (12 atoms, 5 bands, 591 irreducible k-points): 22 s on 4 vCPUs (Intel Xeon).", "Together these used 20 vCPU-minutes."]}}